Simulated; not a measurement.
{"formula": "HfSb2", "space_group": "Pnnm", "property": "electric field gradients and quadrupole couplings", "method": {"name": "r²SCAN", "program": "dft", "known_error": "In our tests on 74 crystals, 83 quadrupole couplings of various elements lay typically 10% from the measured ones, and within 25% four times in five, though small ones can be far off."}, "notes": ["The gradients are for atoms at rest. Vzz is the tensor's principal value of largest size. A coupling is the size of eQVzz/h, for the isotope's tabulated quadrupole moment Q (Stone, IAEA, INDC(NDS)-0833, 2021). A site's number counts its element's sites in the structure's order.", "Spin–orbit coupling is left out, which can move the gradients at and beside Hf and Sb. In our tests it moved some heavy elements' by next to nothing, and Bi's in Bi₂Se₃ by over half."], "caution": "Some of these results are doubtful; see the notes after them.", "values": {"sites": {"Hf1": {"Vzz_1e21_V_per_m2": -4.27, "asymmetry": 0.53, "isotope": "177Hf", "quadrupole_coupling_size_MHz": 348, "highest_NQR_line_MHz": 72.4}, "Hf2": {"Vzz_1e21_V_per_m2": -12.5, "asymmetry": 0.84, "isotope": "177Hf", "quadrupole_coupling_size_MHz": 1021, "highest_NQR_line_MHz": 202}, "Sb1": {"Vzz_1e21_V_per_m2": 22.2, "asymmetry": 0.99, "isotope": "121Sb", "quadrupole_coupling_size_MHz": 291, "highest_NQR_line_MHz": 77.1}, "Sb2": {"Vzz_1e21_V_per_m2": -30.2, "asymmetry": 0.51, "Vzz_axis": "at 41° to its shortest bond (to Hf)", "isotope": "121Sb", "quadrupole_coupling_size_MHz": 397, "highest_NQR_line_MHz": 114}, "Sb3": {"Vzz_1e21_V_per_m2": 31.2, "asymmetry": 0.79, "Vzz_axis": "at 76° to its shortest bond (to Hf)", "isotope": "121Sb", "quadrupole_coupling_size_MHz": 410, "highest_NQR_line_MHz": 112}, "Sb4": {"Vzz_1e21_V_per_m2": 1.67, "asymmetry": 0.55, "Vzz_axis": "at 59° to its shortest bond (to Hf)", "isotope": "121Sb", "quadrupole_coupling_size_MHz": 21.9, "highest_NQR_line_MHz": 6.23}}}, "structure": {"cell": {"a": 9.947, "b": 15.057, "c": 3.893}, "sites": [["Hf", "4g", 0.021, 0.2516, 0], ["Hf", "4g", 0.1672, 0.9934, 0], ["Sb", "4g", 0.1182, 0.4424, 0], ["Sb", "4g", 0.2687, 0.8025, 0], ["Sb", "4g", 0.3387, 0.1572, 0], ["Sb", "4g", 0.487, 0.6041, 0]], "relaxed_in": "r²SCAN", "starting_structure": "a measured one from the Crystallography Open Database"}, "ground_state": {"method": "r²SCAN", "program": "dft", "energy_above_hull_meV_per_atom": 0, "magnetic_order": "none"}, "notes_on_the_results": {"notes": ["By Löwdin's projections, Sb1's p orbital along the axis of Vzz holds 0.98 electrons, and the two across it 1.20 each on average; Sb2's p orbital along the axis of Vzz holds 1.29 electrons, and the two across it 1.01 each on average; Sb3's p orbital along the axis of Vzz holds 0.97 electrons, and the two across it 1.21 each on average. These counts move charge from anions to cations, so they compare only between sites with like neighbours, and to about 0.03 electron. In our tests such counts followed large changes of a gradient, but not always those of about 10%.", "At Hf1 and Hf2, a coarser mesh of k-points may change the gradient by up to a quarter, or by 0.04 × 10²¹ V/m² where it is small.", "Where the asymmetry is near 1, Vzz's sign and axis say little."]}, "run_times": {"this_property": ["r²SCAN single point with electric field gradients, 2 runs (24 atoms): 44 s (168 k-points) and 75 s (330 k-points) on 16 vCPUs (AMD EPYC).", "r²SCAN single point (24 atoms, 168 k-points): 69 s on 16 vCPUs (AMD EPYC).", "Together these used 50 vCPU-minutes."]}}